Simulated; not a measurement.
{"formula": "SrSnO3", "space_group": "Imma", "property": "core-level binding energy in X-ray photoemission", "of": {"line": "Sr 3d5/2"}, "method": {"name": "HSE06 without the valence electrons' spin–orbit coupling, with a core electron taken out of one atom in a supercell of 80 atoms, and the valence electrons relaxed (ΔSCF)", "program": "dft", "known_error": "In our tests without moments, this calculation in HSE06 put 15 measured lines of elements past Ti too low by 0.4 to 2.8 eV, so only differences between one element's crystals should be set against measurements."}, "notes": ["The hole leaves the supercell charged. The DFT code adds 0.51 eV for its periodic images, with the electrons' permittivity of 3.9 to 4.0 that it gives in r²SCAN.", "Counted from the valence band's top, an energy tells as much of that top as of the atom's charge, and a spectrum that is counted from the Fermi level would lie higher.", "The energies are the calculation's own, with no measured line to set their scale. In the supercell, the DFT code's search for a lower state of the electrons was off. Satellites, vibrations and surfaces are left out.", "The remaining notes are on the crystal's structure and ground state.", "The gap in r²SCAN is typically 20 to 30% too narrow, by our tests."], "values": {"binding_energy_from_the_valence_band_top_eV": 129.45, "counted_from": "the valence band's top"}, "structure": {"cell": {"a": 5.717, "b": 8.051, "c": 5.763}, "sites": [["Sr", "4e", 0, 0.25, 0.4927], ["Sn", "4a", 0, 0, 0], ["O", "4e", 0, 0.25, 0.9268], ["O", "8g", 0.25, 0.0402, 0.25]], "relaxed_in": "r²SCAN", "starting_structure": "a calculated one from the Materials Project"}, "ground_state": {"method": "r²SCAN", "program": "dft", "energy_above_hull_meV_per_atom": 0, "magnetic_order": "none"}, "notes_on_the_results": {"notes": ["The same calculation in plain r²SCAN gives 131.56 eV. Part of that difference is the core's own, and alike in all of the element's crystals."]}, "run_times": {"this_property": ["HSE06 single point (10 atoms, 32 k-points): 8 s on 16 vCPUs (AMD EPYC).", "r²SCAN DFPT permittivity and Born charges with their ground state (10 atoms, 5×5×5 k-mesh, 5×5×5 k-mesh for the density and further k-points of its own for the field's response): 13 s on 16 vCPUs (AMD EPYC).", "pydefect, image-charge correction: 2 s on 4 vCPUs (Intel Xeon).", "HSE06 ΔSCF core-level binding energy from a ground state and a spin-polarised core-hole run (80 atoms, 4 k-points): 11 min on 32 vCPUs (AMD EPYC).", "r²SCAN single point (10 atoms, 32 k-points): 4 s on 4 vCPUs (AMD EPYC).", "r²SCAN ΔSCF core-level binding energy from a ground state and a spin-polarised core-hole run (80 atoms, 4 k-points): 53 s on 16 vCPUs (AMD EPYC).", "Together these used 6.1 vCPU-hours."]}}